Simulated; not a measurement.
{"formula": "SrMgGaSn2", "space_group": "I-4m2", "property": "orbital make-up of the electronic states", "method": {"name": "r²SCAN, with Löwdin's projections of the states", "program": "our DFT code", "known_error": "In our tests on 61 crystals, our DFT code and VASP agreed within 0.05 eV on a centre and 1 point on a share nine times in ten, but another choice of orbitals often changes a share by 10 to 60% of itself, and typically moves a centre by 0.1 eV, or by 0.3 for an early metal's d and 0.7 for a metal's p."}, "notes": ["Our DFT code projects the states on free atoms' orbitals, made orthogonal by Löwdin's method, and our own script averages over energy, so counts and shares are approximate.", "A shell's centre is the mean energy of the middle 80% of its filled states, over all its element's atoms, and its marks are the means around their 10% and 90% points. Its count includes its share of the bonds, so a formally empty shell has one too.", "Energies are from the Fermi level, and states are counted down to −17 eV. A shell may have gaps between its marks, so its centre is a mean and needn't be a level. Weight in a distant band can pull a mark far out, and the centre too.", "Densities of states are of both spins, and are converged to about 5%, except beside narrow peaks and in dips. Those at the Fermi level are averaged over about 0.1 eV, so beside a steep edge they take in its tail.", "The rest of the states lies in shells that aren't named, such as most elements' outer s, or in no orbital, as between the atoms. Most metals' empty p shells aren't projected on, so their neighbours' counts and shares take in part of that weight.", "The empty d shell of Sr is projected on for the shares, and not for the counts.", "The d shell of Sr is wide enough to take in part of the neighbours' states, so its weight at the Fermi level can be too high.", "These states are calculated without spin–orbit coupling, which would split Sn 5p."], "structure": {"cell": {"a": 4.53, "c": 13.26}, "sites": [["Sr", "2a", 0, 0, 0], ["Mg", "2c", 0, 0.5, 0.25], ["Ga", "2d", 0, 0.5, 0.75], ["Sn", "4e", 0, 0, 0.3841]], "relaxed_in": "r²SCAN", "starting_structure": "a calculated one from the Alexandria database"}, "values": {"filled_shells": {"Ga 4s": {"electrons_per_atom": 1.3, "centre_eV": -6.36, "lower_mark_eV": -9.4, "upper_mark_eV": -2.0}, "Ga 4p": {"electrons_per_atom": 2.4, "centre_eV": -3.42, "lower_mark_eV": -8.1, "upper_mark_eV": -0.7}, "Sn 5s": {"electrons_per_atom": 1.6, "centre_eV": -7.31, "lower_mark_eV": -9.3, "upper_mark_eV": -2.2}, "Sn 5p": {"electrons_per_atom": 3.4, "centre_eV": -2.54, "lower_mark_eV": -5.9, "upper_mark_eV": -0.5}}, "states_at_the_fermi_level_per_eV_per_atom": 0.33, "mean_states_per_eV_per_atom_in_ranges_from_the_fermi_level": {"−1.5 to 0 eV": 0.38, "−0.3 to 0 eV": 0.37, "0 to 0.3 eV": 0.32, "0 to 1.5 eV": 0.4}, "shares_at_the_fermi_level_percent": {"Sn 5p": 53, "Sr 4d": 14, "Ga 4p": 13, "Ga 4s": 6, "Sn 5s": 6, "the rest": 7}, "states_at_the_fermi_level_per_eV_per_atom_of_its_element": {"Sr 4d": 0.24, "Ga 4s": 0.11, "Ga 4p": 0.21, "Sn 5s": 0.053, "Sn 5p": 0.44}}, "ground_state": {"method": "r²SCAN", "program": "our DFT code", "energy_above_hull_meV_per_atom": 85, "magnetic_order": "none"}, "notes_on_the_results": {"notes": ["Within 1.5 eV of the Fermi level the density of states, per eV and atom and averaged over about 0.1 eV, is highest (0.64) at the upper end of that range. Within 1.5 eV of the Fermi level it is lowest (0.21) at −1.05 eV."]}, "run_times": {"this_property": ["Our DFT code, r²SCAN single point with density of states, 2 runs (5 atoms, 8×8×8 k-mesh, 15×15×15 k-mesh for the density of states): 48 to 50 s each on 4 vCPUs (AMD EPYC).", "Of these, the runs added for the analysis of the shells (methods run: r²SCAN) used 3.2 vCPU-minutes.", "Of these, the runs added for the analysis of the Fermi level (methods run: r²SCAN) used 3.3 vCPU-minutes.", "A calculation may also rest on runs that weren't added for it."]}}